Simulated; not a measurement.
{"formula": "La5Pt3", "space_group": "P6_3/mcm", "property": "orbital make-up of the electronic states", "method": {"name": "r²SCAN, with Löwdin's projections of the states", "program": "our DFT code", "known_error": "In our tests on 61 crystals, our DFT code and VASP agreed within 0.05 eV on a centre and 1 point on a share nine times in ten, but another choice of orbitals often changes a share by 10 to 60% of itself, and typically moves a centre by 0.1 eV, or by 0.3 for an early metal's d and 0.7 for a metal's p."}, "notes": ["Our DFT code projects the states on free atoms' orbitals, made orthogonal by Löwdin's method, and our own script averages over energy, so counts and shares are approximate.", "A shell's centre is the mean energy of the middle 80% of its filled states, over all its element's atoms, and its marks are the means around their 10% and 90% points. Its count includes its share of the bonds, so a formally empty shell has one too.", "Energies are from the Fermi level, and states are counted down to −12 eV, or −17 for La 5d. A shell may have gaps between its marks, so its centre is a mean and needn't be a level. Weight in a distant band can pull a mark far out, and the centre too.", "Densities of states are of both spins, and are converged to about 5%, except beside narrow peaks and in dips. Those at the Fermi level are averaged over about 0.1 eV, so beside a steep edge they take in its tail.", "The rest of the states lies in shells that aren't named, such as most elements' outer s, or in no orbital, as between the atoms. Most metals' empty p shells aren't projected on, so their neighbours' counts and shares take in part of that weight.", "The d shell of La is wide enough to take in part of the neighbours' states, so its weight in the filled states and at the Fermi level can be too high.", "The f shell of La is empty in the free atom, so its count is mixed in from other states, and its weight in the filled states and at the Fermi level depends much on the projection.", "These states are calculated without spin–orbit coupling, which would split Pt 5d."], "values": {"filled_shells": {"La 5d": {"electrons_per_atom": 2.2, "centre_eV": -2.08, "lower_mark_eV": -4.4, "upper_mark_eV": -0.2}, "La 4f": {"electrons_per_atom": 0.2, "centre_eV": -2.09, "lower_mark_eV": -3.9, "upper_mark_eV": -0.2}, "Pt 5d": {"electrons_per_atom": 8.9, "centre_eV": -3.54, "lower_mark_eV": -4.1, "upper_mark_eV": -3.0}}, "states_at_the_fermi_level_per_eV_per_atom": 0.87, "mean_states_per_eV_per_atom_in_ranges_from_the_fermi_level": {"−1.5 to 0 eV": 0.74, "−0.3 to 0 eV": 0.8, "0 to 0.3 eV": 0.84, "0 to 1.5 eV": 1.27}, "shares_at_the_fermi_level_percent": {"La 5d": 68, "La 4f": 8, "Pt 5d": 7, "the rest": 17}, "states_at_the_fermi_level_per_eV_per_atom_of_its_element": {"La 5d": 0.95, "La 4f": 0.12, "Pt 5d": 0.16}}, "structure": {"cell": {"a": 8.614, "c": 6.97}, "sites": [["La", "4d", "1/3", "2/3", 0], ["La", "6g", 0.2502, 0, 0.25], ["Pt", "6g", 0.6111, 0, 0.25]], "relaxed_in": "r²SCAN", "starting_structure": "a calculated one from the Alexandria database"}, "ground_state": {"method": "r²SCAN", "program": "our DFT code", "energy_above_hull_meV_per_atom": 33, "magnetic_order": "none"}, "notes_on_the_results": {"notes": ["Within 1.5 eV of the Fermi level the density of states, per eV and atom and averaged over about 0.1 eV, is highest (2.07) at +1.20 eV. Within 1.5 eV of the Fermi level it is lowest (0.21) at the lower end of that range."]}, "run_times": {"this_property": ["Our DFT code, r²SCAN single point with density of states (16 atoms, 5×5×5 k-mesh, 810-point k-mesh for the density of states): 21 s on 16 vCPUs (AMD EPYC)."]}}